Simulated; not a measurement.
{"material": "amorphous SiO₂/largely crystalline HfO₂ with an oxide layer of Ga, at 3.6×10¹⁴ cations/cm²", "family": "thinner and thicker dipole layers between amorphous silica and largely crystalline hafnia", "design": {"dopant": "Ga", "codopant": null, "share": 50, "cations": 4}, "added_cations_1e14_per_cm2": {"Ga": 3.63}, "method": "Learned potentials made this structure. NEP89 quenched the two films, and PET-MAD relaxed them, and then, with every mass set to 25 u, melted the middle of the stack at 5000 K, held it at 3200 K for 4.5 ps, cooled it to 1400 K in 9 ps and then to 100 K, and relaxed it. r²SCAN at 500 eV (PAW, Γ point, dipole correction) then relaxed it for up to 12 steps, towards 0.12 eV/Å. Atoms tagged 0 stayed where the potentials put them, and those tagged 2 moved as one body. The undoped stacks' and crystalline oxides' values were calculated beforehand in the DFT code, with the same PAW files. A threshold shift is the vacuum step of a blank, which is the same stack with a layer of HfO₂, less this stack's. The blank's layer has as many cations as this one. What HSE06 adds to the blank is taken from a blank with eight. No cell was tested for whether bonds still join the silica to the hafnia.", "check_against_measurements": "At this dose the method failed its check. With La, Al and Y, mean shifts from the blank were 0.165 V off, where predicting no shift gives 0.166, though the three came out in the measured order. From the stack with no layer, which wasn't the check's zero, they were 0.05 V off. The measured values were interpolated or scaled from other doses, and the other elements and quantities are unchecked at this one. No measured shift was compared for Ga.", "limits": "There is no silicon channel, gate metal or fixed charge, and the layer was put at the interface by hand. The potentials have no explicit long-range electrostatics. PET-MAD's energies favour large dipoles more than r²SCAN's do, so it probably exaggerates differences between layers. The slab's free faces can set its gap. The melt's height is fixed by an assumed volume for each oxide, which the added thickness mostly repeats.", "note": "This is one small glass. Its step scatters from glass to glass by 0.6 to 1.2 V, depending on the layer, so only the mean of many is a prediction. A state's shares are as the DFT code divides it among the atoms, and another division would give other shares.", "zero_of_the_shifts": "The blank only adds HfO₂ to HfO₂, which should shift nothing, yet its vacuum step lies 0.21 ± 0.05 V from that of the stack with no layer, for an unknown cause. So the zero of these shifts is unsure by about that much, and those from the blank were mostly more negative than the measured ones.", "threshold_shift_of_all_cells_V": {"mean": 0.1, "standard_error": 0.074, "cells": 126, "mean_from_the_stack_with_no_layer": 0.311}, "r2SCAN": {"vacuum_step_hafnia_less_silica_eV": -1.379, "slab_gap_eV": 4.358, "highest_filled_state_shares": {"O": 0.95, "Si": 0.0, "Hf": 0.04, "Ga": 0.0}, "lowest_empty_state_shares": {"O": 0.51, "Si": 0.04, "Hf": 0.25, "Ga": 0.2}, "threshold_shift_V": -0.577, "largest_force_left_eV_per_angstrom": 0.385, "dopants": {"Ga": {"effective_coordination_number": 4.36, "oxygen_bond_angstrom": 1.899, "share_of_its_oxygens_on_Si": 0.24, "share_of_its_oxygens_on_Hf": 0.82}}, "Si_O_Si_bridges": 42, "oxygens_on_one_Si": 12, "O_O_bonds": 0}, "structure_from_the_learned_potentials": {"cell_angstrom": [10.5, 10.5, 27.0], "elements": "O O O O O Si O Si O O O O Si O Si O Si O Si O O O O Si O Si Si Si O Si O O O Si O Si Si O Si Si O O Si O O Si O Si O O O O O O O Si Si O O O O Si O O O O O O Si O O Si O O O O Hf O Hf Hf Hf Hf O O O O O O O Hf O O O O O O Hf O Hf Hf O O O O O O Hf O O O O Hf O Hf O O O Hf O Hf O O O O Hf O O O O O Hf Hf Hf O O Hf Hf O O Hf O Hf Hf Hf O Ga Ga O O O O O Ga Ga", "tags": "1110100010101001100111111110100100011111110100100011001110100000010000101121112222212122212111212212111121221121212122222211221222121111121121121111111111", "positions_angstrom": [[4.922, 1.421, 10.338], [2.448, 7.717, 9.645], [4.09, 3.668, 12.047], [7.817, 4.798, 7.776], [7.67, 0.172, 11.084], [1.522, 1.25, 6.025], [5.402, 3.393, 7.519], [4.64, 0.647, 6.156], [5.66, 8.652, 17.463], [2.52, 8.545, 5.205], [3.995, 4.552, 9.564], [1.077, 5.396, 6.506], [4.607, 0.29, 9.244], [9.558, 6.74, 7.737], [8.636, 4.002, 6.619], [9.445, 0.998, 9.073], [1.917, 6.712, 10.773], [3.071, 0.876, 5.911], [10.462, 2.067, 8.378], [0.766, 7.443, 11.661], [8.99, 8.404, 12.844], [7.58, 6.587, 9.678], [5.739, 0.495, 18.33], [0.245, 4.259, 10.431], [10.271, 9.848, 11.048], [8.084, 7.325, 13.638], [2.511, 7.063, 17.073], [1.106, 8.886, 5.922], [5.67, 5.577, 11.149], [4.436, 5.568, 5.524], [0.708, 10.421, 5.462], [0.594, 2.906, 9.607], [4.964, 9.688, 5.522], [10.241, 6.297, 6.317], [1.336, 2.779, 5.419], [6.935, 9.325, 10.393], [4.188, 4.961, 11.123], [8.253, 9.116, 9.418], [0.392, 10.28, 14.681], [9.041, 10.369, 10.133], [0.53, 1.709, 17.078], [9.393, 4.898, 9.801], [2.011, 4.146, 6.052], [7.723, 6.107, 12.512], [1.316, 8.785, 7.549], [4.153, 4.334, 8.003], [0.825, 9.309, 13.449], [5.995, 3.208, 5.994], [0.04, 7.7, 5.539], [4.352, 5.691, 7.144], [1.334, 5.397, 10.066], [3.976, 8.394, 14.182], [7.597, 3.036, 5.889], [9.241, 5.176, 5.65], [3.087, 10.184, 9.163], [10.469, 8.731, 12.225], [6.904, 6.552, 11.141], [9.753, 3.099, 7.36], [6.617, 8.125, 11.438], [5.626, 4.54, 5.13], [3.855, 8.33, 7.444], [4.02, 8.399, 5.814], [4.667, 7.1, 5.078], [5.421, 1.825, 5.39], [1.115, 1.322, 7.57], [5.565, 9.533, 9.628], [2.792, 3.655, 7.405], [5.012, 0.698, 7.74], [2.661, 8.774, 8.466], [3.067, 4.83, 5.01], [10.438, 9.524, 16.046], [8.626, 5.834, 8.705], [8.856, 2.866, 18.168], [2.66, 8.63, 17.482], [2.262, 2.127, 21.989], [8.222, 7.966, 17.259], [4.01, 4.542, 17.753], [5.47, 5.326, 14.211], [7.512, 8.525, 21.562], [2.26, 5.939, 20.467], [0.512, 8.526, 21.565], [0.512, 3.275, 21.564], [7.512, 7.052, 20.174], [9.255, 0.131, 18.387], [0.511, 9.777, 19.98], [7.337, 0.563, 16.21], [0.512, 1.804, 20.174], [5.763, 7.38, 21.988], [0.512, 4.526, 19.982], [5.053, 1.983, 12.247], [9.26, 9.819, 21.935], [7.404, 5.543, 16.325], [2.515, 5.998, 18.334], [6.767, 7.763, 14.463], [9.261, 2.127, 21.988], [4.083, 0.539, 16.282], [4.012, 8.525, 21.565], [7.511, 1.802, 20.174], [3.933, 10.313, 14.336], [5.761, 5.938, 20.466], [3.532, 0.859, 12.769], [5.705, 3.234, 18.148], [5.778, 5.795, 18.325], [9.208, 5.573, 18.363], [2.261, 7.378, 21.99], [1.038, 6.996, 16.421], [5.761, 0.689, 20.464], [9.262, 7.378, 21.99], [2.268, 3.453, 17.817], [3.188, 6.155, 11.62], [4.01, 4.525, 19.983], [0.625, 10.298, 17.755], [7.511, 9.776, 19.978], [7.267, 4.592, 14.32], [4.01, 9.775, 19.981], [1.634, 3.069, 14.669], [2.259, 9.82, 21.938], [2.261, 0.69, 20.465], [0.512, 7.053, 20.175], [9.262, 0.69, 20.463], [5.762, 2.129, 21.989], [5.761, 4.57, 21.94], [5.791, 0.8, 14.045], [8.994, 3.319, 14.201], [7.512, 3.274, 21.565], [4.012, 1.803, 20.175], [10.332, 4.562, 16.336], [4.011, 7.051, 20.178], [7.509, 4.526, 19.981], [2.259, 4.57, 21.941], [7.494, 4.211, 17.923], [9.262, 5.939, 20.465], [7.49, 9.808, 17.785], [9.669, 0.745, 14.195], [4.159, 3.176, 16.175], [2.367, 2.114, 16.194], [5.651, 1.815, 16.707], [9.261, 4.568, 21.938], [3.83, 6.361, 16.295], [7.808, 1.588, 14.429], [5.762, 9.82, 21.938], [0.16, 3.622, 17.994], [9.662, 6.414, 16.5], [4.012, 3.274, 21.566], [7.03, 3.052, 15.774], [4.922, 6.965, 14.615], [0.208, 3.393, 13.696], [9.012, 6.356, 14.56], [6.761, 2.938, 13.117], [2.456, 0.516, 18.341], [1.899, 0.361, 15.068], [0.209, 3.962, 12.002], [4.055, 9.787, 17.992], [6.556, 7.061, 17.186]]}, "structure_after_r2SCAN": {"cell_angstrom": [10.5, 10.5, 27.0], "elements": "O O O O O Si O Si O O O O Si O Si O Si O Si O O O O Si O Si Si Si O Si O O O Si O Si Si O Si Si O O Si O O Si O Si O O O O O O O Si Si O O O O Si O O O O O O Si O O Si O O O O Hf O Hf Hf Hf Hf O O O O O O O Hf O O O O O O Hf O Hf Hf O O O O O O Hf O O O O Hf O Hf O O O Hf O Hf O O O O Hf O O O O O Hf Hf Hf O O Hf Hf O O Hf O Hf Hf Hf O Ga Ga O O O O O Ga Ga", "tags": "1110100010101001100111111110100100011111110100100011001110100000010000101121112222212122212111212212111121221121212122222211221222121111121121121111111111", "positions_angstrom": [[4.88, 1.665, 10.13], [2.544, 7.715, 9.642], [4.165, 3.714, 12.043], [7.817, 4.798, 7.776], [7.773, 0.213, 11.146], [1.522, 1.25, 6.025], [5.402, 3.393, 7.519], [4.64, 0.647, 6.156], [6.129, 8.477, 16.905], [2.52, 8.545, 5.205], [4.04, 4.56, 9.56], [1.077, 5.396, 6.506], [4.536, 0.382, 9.23], [9.558, 6.74, 7.737], [8.636, 4.002, 6.619], [9.366, 1.028, 8.969], [1.847, 6.613, 10.561], [3.071, 0.876, 5.911], [10.462, 2.067, 8.378], [0.527, 7.278, 11.234], [9.035, 8.491, 12.588], [7.5, 6.629, 9.55], [6.266, 0.336, 17.698], [0.297, 4.31, 10.365], [10.333, 9.82, 10.766], [8.336, 7.244, 13.351], [2.94, 6.891, 16.513], [1.106, 8.886, 5.922], [5.515, 5.835, 11.167], [4.436, 5.568, 5.524], [0.708, 10.421, 5.462], [0.526, 2.868, 9.656], [4.964, 9.688, 5.522], [10.241, 6.297, 6.317], [1.336, 2.779, 5.419], [6.91, 9.435, 10.434], [4.136, 4.996, 11.108], [8.112, 9.224, 9.341], [0.721, 10.041, 14.221], [9.03, 10.396, 10.024], [0.943, 1.583, 16.513], [9.377, 4.943, 9.844], [2.011, 4.146, 6.052], [7.847, 6.097, 12.214], [1.316, 8.785, 7.549], [4.153, 4.334, 8.003], [1.112, 9.049, 12.993], [5.995, 3.208, 5.994], [0.04, 7.7, 5.539], [4.352, 5.691, 7.144], [1.349, 5.358, 9.701], [4.389, 8.161, 13.53], [7.597, 3.036, 5.889], [9.241, 5.176, 5.65], [3.048, 10.214, 9.135], [10.512, 8.651, 11.887], [6.853, 6.634, 11.006], [9.753, 3.099, 7.36], [6.661, 8.19, 11.429], [5.626, 4.54, 5.13], [3.855, 8.33, 7.444], [4.02, 8.399, 5.814], [4.667, 7.1, 5.078], [5.421, 1.825, 5.39], [1.115, 1.322, 7.57], [5.479, 9.699, 9.832], [2.792, 3.655, 7.405], [5.012, 0.698, 7.74], [2.661, 8.774, 8.466], [3.067, 4.83, 5.01], [10.748, 9.254, 15.563], [8.626, 5.834, 8.705], [9.362, 2.745, 17.543], [3.123, 8.441, 16.919], [2.753, 1.979, 21.344], [8.69, 7.772, 16.685], [4.492, 4.337, 17.125], [5.818, 5.062, 13.857], [8.003, 8.376, 20.917], [2.751, 5.79, 19.822], [1.002, 8.378, 20.92], [1.003, 3.126, 20.919], [8.003, 6.903, 19.529], [9.703, 0.004, 17.772], [1.002, 9.628, 19.335], [7.797, 0.323, 15.541], [1.003, 1.655, 19.529], [6.254, 7.231, 21.343], [1.003, 4.378, 19.336], [5.136, 2.031, 12.045], [9.75, 9.67, 21.29], [7.997, 5.321, 15.715], [2.957, 5.807, 17.73], [7.062, 7.468, 14.369], [9.752, 1.979, 21.343], [4.495, 0.259, 15.776], [4.503, 8.376, 20.92], [8.002, 1.654, 19.529], [4.223, 10.057, 13.861], [6.252, 5.79, 19.821], [3.742, 0.661, 12.389], [6.155, 3.04, 17.503], [6.266, 5.635, 17.615], [9.817, 5.363, 17.682], [2.752, 7.23, 21.345], [1.503, 6.829, 15.821], [6.252, 0.541, 19.819], [9.752, 7.229, 21.344], [2.718, 3.301, 17.218], [2.985, 6.046, 11.565], [4.5, 4.376, 19.338], [1.068, 10.166, 17.164], [8.002, 9.627, 19.333], [7.616, 4.355, 13.772], [4.5, 9.626, 19.336], [2.068, 2.81, 14.196], [2.75, 9.671, 21.293], [2.752, 0.541, 19.82], [1.003, 6.904, 19.53], [9.752, 0.542, 19.818], [6.252, 1.98, 21.344], [6.252, 4.422, 21.295], [5.986, 0.78, 13.706], [9.314, 3.072, 13.556], [8.002, 3.126, 20.92], [4.503, 1.654, 19.53], [10.806, 4.411, 15.484], [4.502, 6.903, 19.533], [8.0, 4.377, 19.336], [2.749, 4.421, 21.296], [7.924, 3.999, 17.28], [9.753, 5.79, 19.82], [7.976, 9.64, 17.156], [10.026, 0.498, 13.711], [4.598, 2.938, 15.575], [2.816, 1.873, 15.694], [6.088, 1.567, 16.035], [9.752, 4.42, 21.293], [4.216, 6.18, 15.708], [8.205, 1.37, 13.771], [6.253, 9.672, 21.292], [0.624, 3.546, 17.311], [10.108, 6.344, 15.905], [4.502, 3.126, 20.92], [7.473, 2.833, 15.21], [5.147, 6.677, 14.119], [0.572, 3.629, 13.676], [9.526, 6.369, 13.992], [7.022, 2.808, 12.572], [2.903, 0.382, 17.715], [2.232, 0.051, 14.687], [0.542, 4.255, 11.934], [4.546, 9.569, 17.388], [7.018, 6.913, 16.399]]}, "run_times": ["melt and quench of 2 cells with the learned potential PET-MAD, 64 runs (154 atoms): 1,950 to 4,652 s each on 4 vCPUs (AMD EPYC, Intel Xeon).", "r²SCAN relaxation, 128 runs (154 atoms): 86 to 663 s each on 16 vCPUs (AMD EPYC, Intel Xeon).", "HSE06 single point, 4 runs (154 atoms): 330 to 685 s each on 16 vCPUs (AMD EPYC, Intel Xeon)."]}